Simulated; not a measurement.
{"formula": "FeNiP6", "space_group": "C2/m", "property": "surface energy and work function", "of": {"face": "(0 0 1)", "terminations": ["P, with 2 P at 0.32 Å beneath it as cut", "2 P, with Ni2P2 at 0.86 Å beneath it as cut"]}, "method": {"name": "r²SCAN on a slab", "program": "dft", "known_error": "In our r²SCAN tests, work functions were 0.2 eV too low on average and up to 0.7 (37 faces of 16 crystals), and five elements' mean surface energies within 21% of measurement; compounds' are untested."}, "notes": ["The slab has no spin, so any moment that Fe or Ni would take up at the face is left out.", "The surface stress is rough: in our test on one face of a metal, it went from 0.8 to 1.9 N/m with the mesh and the thickness.", "The slab's two sides differ, so its energy and stress are their means, and any pair of numbers is in the order of the terminations.", "The slab is bare and stoichiometric. A learned potential (PET-OMat) chose its cut and starting positions, from which r²SCAN relaxed it, with its middle held. A reconstruction may have been missed, and no other thickness was tried."], "values": {"mean_surface_energy_J_per_m2": 1.55, "work_function_eV": [5.1, 5.23], "mean_tensile_surface_stress_averaged_over_directions_N_per_m": -0.5, "outer_atoms_move_out_from_slab_middle_A": [{"P": -0.34}, {"P": -0.13}]}, "structure": {"cell": {"a": 10.913, "b": 7.736, "c": 7.725, "beta": 134.89}, "sites": [["Fe", "4e", 0.25, 0.25, 0], ["Ni", "4f", 0.25, 0.25, 0.5], ["P", "4i", 0.1471, 0, 0.5032], ["P", "4i", 0.1559, 0, 0.8025], ["P", "8j", 0.0056, 0.3549, 0.6568], ["P", "8j", 0.1449, 0.1512, 0.1397]], "relaxed_in": "r²SCAN", "starting_structure": "a calculated one from the Materials Project", "slab": {"atoms": 32, "thickness_A": 10.9, "surface_cell": {"a": 6.69, "b": 6.69, "gamma": 109.3}}}, "ground_state": {"method": "r²SCAN", "program": "dft", "energy_above_hull_meV_per_atom": 0, "magnetic_order": "none"}, "notes_on_the_results": {"notes": ["The cut breaks 4.7 Fe–P (2.20 Å), 4.7 Ni–P (2.27 Å) and 4.7 P–P (2.24 to 2.34 Å) bonds per nm², for the two new faces together.", "Another cut of this face gives 1.59 J/m², as the mean of its two sides."]}, "run_times": {"this_property": ["The learned potential PET-OMat, first guess at the structure, which DFT may not use (16 atoms): 10 s on 4 vCPUs (AMD EPYC).", "The learned potential PET-OMat, screening and relaxations of candidate slabs, 4 runs (at most 112 atoms): from 62 s (1 face) to 4.8 min (14 faces) on 16 vCPUs, summing to 9.6 min.", "r²SCAN relaxation in a fixed cell, 5 runs (cell with vacuum): from 86 s (48 atoms, 25 k-points, 6 steps) to 5.4 min (64 atoms, 20 k-points, 7 steps) on 16 vCPUs (Intel Xeon), summing to 13 min.", "r²SCAN single point, 10 runs: from 24 s (16 atoms, 972 k-points) to 3.7 min (32 atoms, 540 k-points) on 16 vCPUs (Intel Xeon), summing to 19 min.", "Together these used 11 vCPU-hours.", "These runs were for 5 cuts of its faces together."]}}